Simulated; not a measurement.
{"formula": "In3PO4", "space_group": "P6_3", "property": "band gap under pressure", "method": {"name": "r²SCAN, from cells of slightly less and more volume with the shape and atoms relaxed, at 0 K", "program": "dft", "known_error": "In our tests of r²SCAN on nine mostly stiff crystals without moments, the gap's dE/d ln V was on average 1.0 eV from the measured one and its dE/dP 7 meV per GPa, though a soft crystal's error per GPa can be many times that."}, "notes": ["The remaining notes are on the crystal's structure and ground state.", "The gap of an oxide of Zn, Cd, In or tetravalent Sn in r²SCAN is often half the real one."], "caution": "Some of these results are doubtful; see the notes after them.", "values": {"gap_slope_with_pressure_meV_per_GPa": -326, "gap_slope_with_log_volume_eV": 5.85, "least_direct_gap_slope_with_log_volume_eV": null, "hydrostatic_bulk_modulus_GPa": 18.0}, "structure": {"cell": {"a": 8.324, "c": 4.835}, "sites": [["In", "6c", 0.0871, 0.351, 0], ["P", "2b", "1/3", "2/3", 0.5107], ["O", "2b", "1/3", "2/3", 0.1896], ["O", "6c", 0.1319, 0.5513, 0.6177]], "relaxed_in": "r²SCAN", "starting_structure": "a calculated one, made by putting other elements into a structure from the Materials Project or the Crystallography Open Database and relaxing it with the learned potential PET-OMat"}, "ground_state": {"method": "r²SCAN", "program": "dft", "energy_above_hull_meV_per_atom": 51, "band_gap_eV": 0.94, "magnetic_order": "none"}, "notes_on_the_results": {"notes": ["With 2% less and more volume (steps of 0.02 in ln V), and the shape and atoms relaxed, the pressure changes by +0.38 and −0.34 GPa, which is a bulk modulus of 18.0 GPa. Each 1% of volume changes a by 0.43% and c by 0.15%.", "The r²SCAN gap changes by −115 meV when squeezed and by +119 meV when stretched, so dE/d ln V is 5.85 eV and dE/dP is −325.8 meV per GPa.", "The least direct gap changes by −113 meV when squeezed and by +67 meV when stretched. Those make no single slope. The squeezed side alone gives a dE/d ln V of 5.67 eV and the stretched side 3.37, and neither counts as a result."]}, "run_times": {"this_property": ["r²SCAN relaxation in a fixed cell, 5 runs (16 atoms, 200 k-points): from 13 s (1 step) to 30 s (6 steps) on 16 vCPUs (AMD EPYC), summing to 1.9 min.", "r²SCAN single point with band energies, 2 runs (16 atoms, bands at 32 k-points): 24 s (45 k-points) and 28 s (112 k-points) on 4 vCPUs (AMD EPYC).", "r²SCAN single point with band energies (16 atoms, 112 k-points, bands at 32 k-points): 12 s on 16 vCPUs (AMD EPYC).", "Together these used 36 vCPU-minutes."]}}